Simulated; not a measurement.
{"material": "amorphous Sb₅₂Ge₁₄S₂₅Te₉", "family": "selector and phase-change alloys", "design": {"base": "Sb", "second": "S", "second_percent": 25, "third": "Ge", "third_percent": 14, "fourth": "Te", "fourth_percent": 9}, "nominal_atomic_percent": {"Ge": 14.0, "S": 25.0, "Sb": 52.0, "Te": 9.0}, "method": "One cell of this glass, which learned potentials quenched from the melt and DFT then relaxed. One cell's values scatter about the glass's. The melts were cooled under a load, which was chosen to bring six trial glasses near their measured densities. So fast a quench leaves more disorder than a real glass has, and the composition may really crystallise or unmix. VASP then calculated the cells in r²SCAN+rVV10 at one k-point, without spin. A cell counts as relaxed if no force is over 0.15 eV/Å. A learned potential proposes how the ions follow a strain or a field, and directions in which it slides are pinned. That can leave one cell's modulus a fifth too high. The moduli are Voigt's averages, an upper bound. Neighbours are counted within 0.4 Å of the sum of their covalent radii but not across four-membered rings, and their means are over the atoms. The mean bond length averages each kind of bond's median. The formation energy is from the elements' crystals and molecules, whose runs had their own cutoff and k-meshes, with no correction. The electrons' responses are plain r²SCAN's. The spectrum is of independent electrons on a finer mesh, with the empty bands raised by HSE06's shift. Tauc's line is fitted where α is 100,000 to 400,000 per cm. The index is at 1550 nm, from that spectrum alone. The index leaves out the defects' absorption, below the Tauc gap or under 0.25 eV in r²SCAN. A nearly gapless cell's index can be a fifth from the others'.", "check_against_measurements": {"summary": "Against measurements on chalcogenide films and glasses, this method's mean error, and its root-mean-square error in a change, were: density 3% low and 4% (32 cases, and 1 with no value); Young's modulus 14% low and 20% (32 cases); index 7% high and 11% (18 cases); dielectric constant κ 4% high and 24% (8 cases, and 2 with no value); Tauc gap 22% low and 29% (27 cases). Over amorphous materials of all sorts, they were 1% high and 2% for 50 bond lengths, and 1% high and 13% for 53 coordination numbers. Between like materials the Tauc gap did no better than predicting no change. There were too few cases to judge dielectric constant κ. No formation energy or thermal conductivity was compared.", "properties": {"density": {"bar": "met", "least_change_taken_as_resolved": "10%"}, "Young's modulus": {"bar": "missed, with an error in a change of 20%, against a bar of 13% and 44% for predicting no change", "least_change_taken_as_resolved": "22%"}, "refractive index": {"bar": "missed, with an error in a change of 11%, against a bar of 3.5% and 22% for predicting no change", "least_change_taken_as_resolved": "13%"}, "mean bond length": {"bar": "missed, with an error in a change of 2.7% among films, against a bar of 2% and 22% for predicting no change", "least_change_taken_as_resolved": "4%"}, "mean coordination number": {"bar": "missed, with an error in a change of 13% (15% among films), against a bar of 10% and 69% for predicting no change", "least_change_taken_as_resolved": "17%"}}, "failed": {"Tauc gap, between like materials": "an error in a change of 29%, against a bar of 9% and 24% for predicting no change"}}, "atoms_in_the_cell": {"Ge": 14, "S": 25, "Sb": 52, "Te": 9}, "density_g_per_cm3": 5.125, "youngs_modulus_gpa": 25.898, "mean_coordination": 2.88, "mean_bond_length_angstrom": 2.682, "formation_energy_ev_per_atom": -0.012, "bulk_modulus_gpa": 18.891, "shear_modulus_gpa": 10.184, "failures": [], "structure_from_the_learned_potential": {"cubic_cell_side_angstrom": 14.281, "positions_angstrom": {"Ge": [[0.693, 1.002, 9.737], [3.115, 2.271, 6.585], [1.062, 13.221, 8.312], [6.114, 13.77, 13.358], [1.038, 1.267, 13.686], [3.926, 3.615, 3.731], [13.431, 2.671, 6.957], [13.36, 7.767, 0.079], [2.796, 12.276, 14.084], [4.584, 12.276, 10.577], [9.232, 3.193, 3.885], [12.391, 3.414, 3.764], [2.398, 10.373, 5.91], [1.601, 0.194, 6.22]], "S": [[4.133, 5.705, 4.531], [0.68, 2.998, 8.568], [4.356, 4.829, 12.827], [1.684, 3.488, 3.72], [7.996, 13.483, 0.204], [8.058, 2.327, 2.153], [4.302, 1.297, 8.374], [10.542, 4.868, 3.232], [4.878, 3.716, 1.743], [4.357, 12.467, 3.615], [5.044, 11.953, 14.082], [0.494, 9.16, 6.294], [7.665, 5.219, 10.267], [1.296, 6.971, 2.687], [10.794, 1.725, 4.492], [5.35, 1.501, 13.809], [6.119, 13.818, 11.101], [3.573, 8.889, 4.658], [13.914, 1.078, 5.464], [11.612, 2.025, 8.112], [4.707, 1.898, 4.853], [12.922, 4.52, 5.877], [3.685, 7.428, 10.334], [5.724, 10.364, 10.602], [3.413, 10.184, 7.933]], "Sb": [[9.678, 4.638, 8.906], [5.727, 8.586, 5.836], [7.925, 9.547, 14.026], [0.452, 3.684, 0.425], [9.269, 1.521, 0.157], [5.58, 13.164, 5.584], [0.374, 4.766, 12.076], [1.942, 12.529, 4.288], [6.563, 5.501, 2.359], [9.058, 12.628, 10.536], [8.488, 13.932, 7.461], [13.258, 6.185, 2.25], [11.786, 0.495, 1.349], [13.723, 10.36, 0.624], [8.806, 6.223, 6.539], [3.793, 13.108, 8.184], [8.11, 5.435, 14.216], [6.859, 10.957, 6.992], [12.569, 0.991, 10.959], [2.959, 4.049, 10.92], [6.579, 6.961, 8.269], [13.397, 10.703, 7.846], [7.105, 2.76, 12.581], [2.196, 8.005, 8.439], [0.203, 9.211, 10.128], [11.885, 3.866, 11.437], [2.654, 1.214, 11.543], [11.349, 14.013, 7.183], [9.669, 7.664, 0.954], [6.466, 10.223, 2.166], [6.169, 7.298, 12.949], [2.104, 11.908, 11.519], [11.516, 9.741, 11.596], [7.223, 4.017, 5.474], [13.288, 13.848, 13.329], [7.812, 8.279, 3.835], [11.19, 12.015, 1.932], [7.974, 0.209, 4.653], [11.274, 7.194, 12.85], [1.659, 5.711, 4.825], [8.655, 12.049, 3.329], [14.032, 9.831, 3.5], [9.224, 10.266, 5.483], [4.952, 7.663, 1.235], [11.82, 12.721, 9.729], [1.254, 7.358, 12.946], [5.923, 3.239, 9.662], [8.057, 2.508, 7.82], [3.924, 9.296, 11.931], [11.405, 8.453, 7.557], [2.82, 5.606, 0.447], [9.923, 11.571, 13.128]], "Te": [[9.229, 1.211, 11.116], [11.93, 8.044, 3.929], [11.403, 3.77, 14.169], [9.571, 9.306, 9.576], [13.088, 6.858, 9.223], [12.647, 12.096, 4.416], [4.708, 4.942, 7.677], [2.396, 0.127, 1.306], [2.281, 10.038, 1.025]]}}, "structure_relaxed_by_dft": {"cubic_cell_side_angstrom": 14.443, "positions_angstrom": {"Ge": [[0.66, 0.836, 9.825], [3.083, 2.332, 6.824], [1.131, 13.291, 8.358], [6.176, 13.971, 13.552], [0.949, 1.333, 13.866], [3.971, 3.702, 3.872], [13.527, 2.554, 7.038], [13.595, 7.681, 0.136], [2.841, 12.573, 14.376], [4.678, 12.474, 10.716], [9.464, 3.342, 3.84], [12.644, 3.419, 3.843], [2.497, 10.508, 5.992], [1.654, 0.226, 6.318]], "S": [[4.27, 5.807, 4.66], [0.531, 2.858, 8.742], [4.242, 4.702, 12.961], [1.727, 3.688, 3.818], [8.045, 13.67, 0.244], [8.188, 2.599, 2.111], [4.238, 1.294, 8.625], [10.868, 4.914, 3.108], [4.964, 3.677, 1.882], [4.491, 12.67, 3.838], [5.086, 12.213, 14.386], [0.518, 9.451, 6.348], [8.107, 5.217, 10.441], [1.381, 7.194, 2.785], [10.944, 1.797, 4.474], [5.4, 1.59, 13.776], [6.316, 13.9, 11.286], [3.576, 8.933, 4.729], [14.081, 1.02, 5.512], [11.741, 1.78, 8.19], [4.726, 2.045, 5.11], [12.996, 4.447, 6.055], [3.657, 7.586, 10.534], [5.731, 10.495, 10.765], [3.596, 10.248, 7.978]], "Sb": [[10.002, 5.165, 8.8], [5.782, 9.057, 5.917], [7.996, 9.531, 14.291], [0.275, 3.804, 0.215], [9.315, 1.531, 0.212], [5.738, 13.611, 5.722], [0.201, 4.816, 11.967], [2.095, 12.707, 4.427], [6.447, 5.657, 2.394], [8.933, 11.989, 10.421], [8.593, 14.139, 7.32], [13.552, 6.247, 2.426], [11.773, 0.366, 1.384], [13.859, 10.325, 0.567], [8.852, 6.473, 6.464], [3.863, 13.281, 8.309], [8.074, 5.495, 0.026], [7.135, 11.427, 7.162], [12.741, 0.57, 11.134], [2.813, 4.063, 11.038], [6.654, 7.291, 8.16], [13.637, 10.957, 7.97], [7.229, 2.86, 12.645], [2.222, 8.217, 8.635], [0.304, 9.573, 10.293], [11.25, 3.1, 11.355], [2.549, 1.225, 11.693], [11.446, 13.99, 7.169], [9.78, 7.631, 1.066], [6.375, 10.191, 2.185], [6.311, 7.44, 13.082], [2.262, 12.186, 11.778], [11.682, 9.693, 11.911], [7.463, 4.118, 5.468], [13.486, 13.9, 13.644], [7.839, 8.443, 3.943], [11.189, 12.023, 1.896], [8.117, 0.189, 4.523], [11.392, 7.14, 13.149], [1.803, 5.93, 4.891], [8.617, 12.111, 3.29], [14.207, 9.968, 3.464], [9.299, 10.471, 5.531], [4.858, 7.708, 1.11], [11.699, 12.678, 9.754], [1.29, 7.236, 13.074], [6.487, 3.449, 9.582], [8.648, 2.773, 7.732], [3.929, 9.461, 12.138], [11.613, 8.583, 7.688], [2.801, 5.464, 0.43], [9.867, 11.527, 13.167]], "Te": [[9.122, 1.18, 11.145], [12.125, 8.172, 4.016], [11.491, 3.606, 14.098], [9.695, 9.193, 9.851], [13.248, 7.222, 9.533], [12.822, 12.319, 4.192], [4.909, 5.1, 7.889], [2.462, 0.342, 1.328], [2.265, 10.278, 1.056]]}}, "run_times": ["melt and quench on a learned NEP in LAMMPS, and an anneal on PET-MAD-S 1.6, 6 runs (100 atoms): 1,363 to 1,459 s each on 4 vCPUs (AMD EPYC).", "r²SCAN+rVV10 relaxation in VASP, 6 runs (100 atoms): 721 to 1,658 s each on 16 vCPUs (AMD EPYC, Intel Xeon).", "r²SCAN response to a field in VASP, with no result, 3 runs: 110 to 7,072 s each on 16 vCPUs (AMD EPYC).", "r²SCAN+rVV10 elastic constants in VASP, 6 runs (100 atoms): 1,042 to 1,603 s each on 16 vCPUs (AMD EPYC).", "HSE06 levels in VASP, 4 runs (100 atoms): 162 to 249 s each on 16 vCPUs (AMD EPYC).", "r²SCAN optical spectrum in VASP, 4 runs (100 atoms): 510 to 1,048 s each on 16 vCPUs (AMD EPYC, Intel Xeon).", "r²SCAN response to a field in VASP (100 atoms): 3,343 s on 16 vCPUs (AMD EPYC).", "r²SCAN+rVV10 force constants in VASP (100 atoms): 749 s on 16 vCPUs (AMD EPYC)."]}